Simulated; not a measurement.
{"formula": "Zr3IrZn2", "space_group": "P-3m1", "property": "Bader charges", "method": {"name": "r²SCAN, with Bader's analysis of the density", "program": "our DFT code", "known_error": "In our tests on over 100 crystals, our DFT code's and VASP's mean charges of an element differed by 0.01 e in the median, and by about 0.3 e at most, in perchlorates, where our DFT code's match a calculation with all the electrons."}, "notes": ["Sites are numbered by element in the order of the structure's list, and are given only where an element's atoms differ by 0.05 e or more.", "A Bader charge is not an oxidation state: in a salt it's usually smaller, and in an alloy it also counts how the atoms share the space.", "Our own script averages the atoms' charges, and gives any maximum of the density on a bond between two like atoms of a non-metal or metalloid to those atoms.", "Electrons between the atoms, as in an electride, count as an atom's unless the density has a maximum there.", "The values leave out spin–orbit coupling."], "values": {"mean_charges_e": {"Zr": 1.38, "Ir": -2.4, "Zn": -0.87}, "charges_of_unlike_sites_e": {"Zr1": 1.29, "Zr2": 1.43}, "mean_basin_volumes_Å3": {"Zr": 15.0, "Ir": 27.3, "Zn": 18.3}}, "structure": {"cell": {"a": 4.674, "c": 5.754}, "sites": [["Zr", "1a", 0, 0, 0], ["Zr", "2d", "1/3", "2/3", 0.3335], ["Ir", "1b", 0, 0, 0.5], ["Zn", "2d", "1/3", "2/3", 0.8346]], "relaxed_in": "r²SCAN", "starting_structure": "a calculated one from the Alexandria database"}, "ground_state": {"method": "r²SCAN", "program": "our DFT code", "energy_above_hull_meV_per_atom": 86, "magnetic_order": "none"}, "run_times": {"this_property": ["Our DFT code, r²SCAN single point with Bader charges (6 atoms, 972 k-points): 20 s on 4 vCPUs (AMD EPYC)."]}}